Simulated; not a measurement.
{"film": "amorphous InGaZnO₄ (cooled at 270 K/ps)", "defect": "one added H", "method": "Plane-wave PAW DFT in VASP 6.6.1, with the potentials In_d, Ga_d_GW, Zn, O and H, at 450 eV, in a periodic amorphous cell of about 72 metal atoms, made self-consistent at the one k-point (¼, ¼, ¼). Each run begins with a rough one in PBEsol, which in a charged cell gives a BRMIX warning, as it starts from neutral atoms. Every run is a single point at a structure that r²SCAN relaxed in our DFT code, in a cell that a learned potential had quenched. A defect's structure is a minimum from a search about one site. It needn't be the lowest there, nor its charge the stable one. The cell has one defect for about 100 O, and a uniform background cancels any charge. Its O are matched to the perfect film's by the least movement, which also names any vacant site, and a distance from the defect is from the nearest of that site and its H. r²SCAN and LAK are meta-GGAs, and HSE06 is a screened hybrid. A shift is a core electron's binding energy, as XPS sees it, less its element's mean in the perfect cell. An initial-state shift has no hole, and is that of the depth of r²SCAN's 1s level, for the metals too. A shift with the hole comes from the cost in total energy of taking an electron from one atom's O 1s, In 3d, Ga 2p or Zn 2p shell and out of the cell, while the valence electrons relax, without spin, and the atoms and the other core electrons are held. That cost less the 1s level's depth is set against its mean over eight O, or two atoms of that metal, drawn at random from the perfect cell, and the difference is added to the initial-state shift. A defect's cell is aligned with the perfect one on the levels of the half of the atoms that lie furthest from the defect. The atoms described are any hydroxyl's O, the nearest metal to any H on metal and, where electrons are trapped, the nearby metal or pair of metals whose spheres gain most s electrons in r²SCAN. Beside an H, those must also match the metals that hold the electrons in our DFT code. If that leaves no O or no metal, the most changed one is added, which is that within 4 Å whose 1s level the defect moves most, up or down. In, Ga and Zn count as bonded to O within 2.65, 2.35 and 2.5 Å, and to H within 2.45, 2.2 and 2.25, and H to O within 1.3.", "film's_making": "The film is modelled by 8 cubic, periodic and stoichiometric cells of 168 atoms, with no surface and no hydrogen of their own. A learned potential cooled each from a melt, at 270 K/ps from 1,900 to 700 K, at no pressure. r²SCAN relaxed the cells to zero pressure, though a cube keeps a shear stress of about 1 GPa, and aged them: it put a vacancy (neutral, and +2) or a proton at each O, or a hydride beside each metal atom, relaxed, undid that and relaxed again, and kept any form that was over 0.04 eV lower with no O–O or metal–metal bond. A wider search can still find lower ones. A sputtered or ALD film isn't made so, and its structure may differ.", "known_errors": "An initial-state shift can have the wrong sign beside a defect: in our first 450 or so defects, r²SCAN's hole added 0.4 to 1.0 eV at a hydroxyl, and took 0.3 to 1.0 eV from a metal with trapped electrons, 0.2 ± 0.1 from a hydride's metal and 0.1 ± 0.2 from an O beside a vacancy. Beside a charged defect that was alone, with no free carriers, the shifts would be roughly 0.2 eV higher for each positive charge and lower for each negative one, which can be 100% of them, and that isn't added. The few drawn atoms leave the zero of the shifts with a hole unsure by about 0.04 eV, or 8% of a shift of 0.5 eV. In five defects' cells, a cutoff of 600 eV or four k-points moved r²SCAN's shifts by at most 0.01 eV, or 2% of their mean size. Between gases, such shifts were within about 5% of those of PySCF with all electrons, though each metal had only two or three gases. No larger cell was tried, and no second code has repeated a film.", "lab_check": "Against hydroxyls' measured O 1s shifts in eight crystalline hydroxides and oxyhydroxides, r²SCAN's were 14% (0.16 eV) off on average, mostly too small, which passes our bar of 25%. LAK's and HSE06's were 12% off. In amorphous InGaZnO₄, ZnGa₂O₄ and ZnAl₂O₄, seven separations of O 1s from a metal's line, less the same in that metal's own oxide, were 92% (0.23 eV) off in r²SCAN, which misses that bar, though the sources themselves scatter by 0.1 to 0.3 eV. The shifts of metal–metal bonds in GaSe and InSe had the right sign and were 33% too small, but are too few for a test. No shift at a vacancy or a hydride was checked.", "series": "XPS shifts: added H atoms in amorphous InGaZnO₄ (cooled at 270 K/ps)", "cell": {"name": "cell 5, site 112", "atoms_with_no_defect": "In24 Ga24 Zn24 O96", "side_Å": 12.91, "film's_density_g/cm³": 5.75}, "charge": "−1", "hydrogen_is": "a hydroxyl", "atoms_within_4_Å_of_the_defect_or_described_below,_by_their_numbers_in_this_cell,_xyz_in_Å": "H 168: 0.00 0.00 0.00; O 74: 0.09 -0.74 0.62; Ga 34: -1.12 -2.09 0.04; O 81: -1.32 1.81 1.12; O 90: 2.28 1.18 0.07; In 2: -0.29 0.48 2.53; In 8: 2.26 -0.67 -1.10; O 112: -2.37 -0.87 -0.67; Zn 66: 0.73 0.59 -2.85; O 160: 0.07 2.64 -1.68; Ga 38: -1.28 2.92 -0.48; In 13: -3.07 0.56 0.82; Ga 39: -2.39 0.30 -2.23; O 116: -2.30 -0.55 2.49; O 78: -2.76 1.76 -1.15; Zn 67: 1.91 2.73 -1.05; O 118: -0.94 -3.14 -1.40; O 153: 1.04 -0.83 3.38; O 129: 0.97 2.33 2.63; O 110: 0.92 -3.32 1.18; O 79: -1.11 0.55 -3.43; Ga 35: 2.47 2.21 1.57; Zn 62: 1.96 -2.18 2.38; O 80: 2.01 -2.86 -1.50; O 97: -1.93 -3.12 1.38", "about_this_form": ["In r²SCAN this form's highest filled level lies over the conduction edge or within 0.3 eV of it, so in a larger cell the band may take its electrons.", "The perfect film here is a lower form of the cell, to which the search for this defect led, though the drawn atoms are the first form's.", "Its H is bonded as at charge +1, and metals nearby trap the two further electrons. Except in Ga-rich films with no In, such forms nearly always lie over their site's form at +1 in HSE06, even with the Fermi level at the conduction edge.", "The film doesn't go back once this defect is undone, so its changes include a lasting rearrangement."], "atoms": [{"line": "O 1s of atom 74", "is": "a hydroxyl's O", "neighbours_(and_how_many_O_each_metal_has)": "Ga at 1.90 Å (4 O), In at 2.30 Å (6 O); H at 0.971 Å", "from_the_defect_Å": 0.97, "in_the_perfect_film": "Ga at 1.86 Å (4 O), In at 2.25 Å (6 O), In at 2.32 Å (6 O)", "moved_from_there_Å": 0.34, "initial-state_shift_in_r²SCAN_eV": 1.06, "of_which_the_change_from_the_perfect_film_eV": 1.3, "shift_with_the_hole_eV": {"r²SCAN": 1.56, "LAK": 1.68, "HSE06": 1.5}}, {"line": "In 3d of atom 8", "is": "a metal with a share of the trapped electrons", "neighbours": "O at 2.10, 2.19 and 2.23 Å; nearest metal Zn at 2.65 Å", "from_the_defect_Å": 2.6, "in_the_perfect_film": "O at 2.12, 2.13, 2.18, 2.23, 2.25 and 2.48 Å; nearest metal Zn at 3.23 Å", "moved_from_there_Å": 0.38, "s_electrons_gained_in_r²SCAN": 0.22, "initial-state_shift_in_r²SCAN_eV": 0.14, "of_which_the_change_from_the_perfect_film_eV": 0.24, "shift_with_the_hole_eV": {"r²SCAN": -0.74, "LAK": -0.77, "HSE06": -0.91}}], "other_atoms_within_4_Å": {"columns": "the atom (and its neighbours), its distance from the defect in Å, its initial-state shift in r²SCAN, and the change in that from the perfect film, in eV", "rows": ["Ga 34 (4 O) 2.37 0.06 0.24", "O 81 (In2GaZn) 2.51 -0.08 -0.02", "O 90 (InGaZn) 2.57 -0.46 -0.12", "In 2 (6 O) 2.59 -0.01 0.16", "O 112 (In2Ga2) 2.62 0.10 0.07", "Zn 66 (4 O) 3.00 0.05 0.64", "O 160 (InGaZn2, was GaZn2) 3.12 -0.50 0.29", "Ga 38 (5 O) 3.22 -0.26 0.21", "In 13 (6 O) 3.22 -0.18 0.08", "Ga 39 (4 O) 3.28 -0.33 -0.02", "O 116 (In2GaZn) 3.44 0.12 -0.03", "O 78 (In2Ga2) 3.47 -0.12 0.06", "Zn 67 (4 O, was 5 O) 3.49 0.35 0.23", "O 118 (InGaZn) 3.56 -0.38 -0.23", "O 153 (In2Zn) 3.64 -0.29 0.24", "O 129 (InGaZn2) 3.64 0.12 0.16", "O 110 (InGaZn) 3.64 0.19 0.35", "O 79 (GaZn2) 3.64 -0.70 -0.18", "Ga 35 (4 O) 3.67 -0.16 -0.07", "Zn 62 (4 O) 3.77 -0.03 -0.01", "O 80 (In2Ga) 3.80 -0.23 0.19", "O 97 (InGa2Zn) 3.92 0.51 0.21"]}, "initial-state_shifts_in_r²SCAN_of_the_cell's_95_O_other_than_a_hydroxyl's": {"mean_change_from_the_perfect_film_of_the_13_within_4_Å_eV": 0.08, "greatest_eV": {"here": 1.15, "at_the_same_sites_in_the_perfect_film": 0.99}, "number_over_+0.8_eV": {"here": 3, "at_the_same_sites_in_the_perfect_film": 3}}, "rough_addition_to_the_shifts_beside_the_defect_if_it_were_alone,_with_no_background_or_free_carriers,_as_a_point_charge_in_the_film's_calculated_static_permittivity_eV": -0.21, "mean_seconds_for_one_hole_on_16_vCPUs,_with_the_last_two_starting_from_r²SCAN's_orbitals": {"the start in PBEsol": 259, "r²SCAN": 410, "LAK": 486, "HSE06": 2826}, "run_times": ["r²SCAN ground state, with core levels and field gradients, in VASP, 2 runs (168 to 169 atoms): 856 to 888 s each on 16 vCPUs (AMD EPYC, Intel Xeon).", "single points with a core hole in r²SCAN, then LAK, then HSE06, in VASP, 2 runs (169 atoms): 3,842 to 4,124 s each on 16 vCPUs (AMD EPYC, Intel Xeon).", "LAK ground state, with core levels and field gradients, in VASP (169 atoms): 814 s on 16 vCPUs (Intel Xeon).", "HSE06 ground state, with core levels and field gradients, in VASP (169 atoms): 3,463 s on 16 vCPUs (AMD EPYC)."]}